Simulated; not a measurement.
{"formula": "SrMn4Sb12", "space_group": "Im-3", "property": "Mössbauer parameters", "of": {"nucleus": "121Sb"}, "method": {"name": "r²SCAN", "program": "dft", "known_error": "In our tests its isomer shifts missed 16 measured ones by 0.5 mm/s on average, and its quadrupole couplings missed 83 measured ones of various elements, three of them Sb's, by 10% in the median."}, "notes": ["The parameters are for atoms at rest. Velocities are for the γ ray of 37.13 keV. The coupling is eQVzz, for the ground level's tabulated quadrupole moment Q of −543 mb (Stone, IAEA, INDC(NDS)-0833, 2021).", "The hyperfine field rests on the calculated magnetic order, leaves out its orbital and dipolar parts, and isn't given as a value. At Sb in Pd₂MnSb it was 15% too large (Phys. Rev. C 13, OSTI 7362589).", "The isomer shift is against InSb, from the density at the nucleus by a straight line that is fitted to the measured shifts of 16 sites. In our tests that line put InSb itself at +0.47 mm/s, and not at zero. How well it ranks similar crystals hasn't been tested.", "Spin–orbit coupling is left out, which can move the gradients at and beside Sb. In our tests it moved some heavy elements' by next to nothing, and Bi's in Bi₂Se₃ by over half.", "The gradients are those of the magnetic state, whose order, uneven filling of the orbitals or slight distortion can give a site a gradient or an asymmetry that the structure's symmetry forbids.", "A range runs over a site's atoms, which the magnetic state makes differ.", "The remaining notes are on the crystal's structure and ground state.", "r²SCAN can give a metal moments that are too large, or that the real one lacks, and can choose the wrong order."], "caution": "The crystal's structure or ground state is in some doubt; see the notes after the results.", "structure": {"cell": {"a": 9.632}, "sites": [["Sr", "2a", 0, 0, 0], ["Mn", "8c", 0.25, 0.25, 0.25], ["Sb", "24g", 0, 0.1504, 0.3428]], "relaxed_in": "r²SCAN", "starting_structure": "a calculated one from the Alexandria database"}, "values": {"sites": {"Sb": {"isomer_shift_mm_per_s": {"from": -1.46, "to": -1.05}, "quadrupole_coupling_mm_per_s": {"from": 7.0, "to": 8.74}, "Vzz_1e21_V_per_m2": {"from": -19.9, "to": -16.0}, "asymmetry": {"from": 0.38, "to": 0.6}, "Vzz_axis": "along ⟨100⟩", "contact_hyperfine_field_T": null}}}, "ground_state": {"method": "r²SCAN", "program": "dft", "energy_above_hull_meV_per_atom": 68, "magnetic_order": "antiferromagnetic"}, "notes_on_the_results": {"notes": ["At Sb the calculation gives a contact hyperfine field of size 0.0 to 37.4 T.", "By Löwdin's projections, Sb's valence shell holds 1.75 s and 3.44 p electrons, of which the p orbital along the axis of Vzz holds 1.31 electrons, and the two across it 1.06 each on average. These counts move charge from anions to cations, so they compare only between sites with like neighbours, and to about 0.03 electron. In our tests such counts followed large changes of a gradient, but not always those of about 10%. In a few test crystals an s electron was worth about −19 mm/s of shift, and a p electron +1.", "The remaining notes are on the crystal's structure and ground state.", "In its magnetic order, a distortion strains the crystal by up to 0.4% and shifts atoms by up to 0.03 Å, which is averaged out in the structure that is given."]}, "run_times": {"this_property": ["r²SCAN single point with electric field gradients, 2 runs (34 atoms, spin-polarised): 58 s (54 k-points) and 2.5 min (108 k-points) on 16 vCPUs (AMD EPYC).", "r²SCAN single point (34 atoms, 108 k-points, spin-polarised): 2.9 min on 16 vCPUs (AMD EPYC).", "Together these used 1.7 vCPU-hours."]}}